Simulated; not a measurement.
{"material": "amorphous Sr₀.₉Tb₀.₁O₁.₀₅ on GaN", "family": "amorphous insulators on GaN and silicon carbide", "design": {"channel": "GaN", "host": "Sr", "guest": "Tb", "share": 0.1, "nitrogen": 0}, "what": "one periodic stack of amorphous Sr₀.₉Tb₀.₁O₁.₀₅ and GaN(0001), with two interfaces", "formula": "Ga120Sr50Tb6H18N120O68", "method": "Quenched from the melt with the learned potential PET-MAD, and partly relaxed in r²SCAN (our DFT code) with the channel's inner planes held. The barriers use this stack's line-up, HSE06 edges for the channel, and dielectric-dependent PBE0 edges for the vibrating glass. The channel is two mirrored halves, whose backs are capped with hydrogen and face each other across a gap.", "check_against_measurements": {"summary": "Barriers for holes were compared with 18 photoemission values from three groups, mostly of simple oxides on GaN. A change of insulator within one group's values was 0.63 eV off, against 1.03 eV for predicting no change, but among the metal oxides alone it was hardly better than predicting no change. Barriers for electrons failed the same check (1.6 eV off, no better than no change), and oxynitrides, the interface's own dipole and the other properties are unchecked.", "properties": {"barrier for holes": {"bar": "missed, with an error in a change of 0.63 eV, where 0.5 was allowed and predicting no change gives 1.03", "least_change_taken_as_resolved": "0.65 eV"}}, "failed": {"barrier for electrons": "an error in a change of 1.63 eV, against a bar of 0.50 and 1.60 for predicting no change"}}, "known_limit": "Against 12 measured cases on GaN and SiC, ten of this method's conduction edges were within about 0.8 eV, as often high as low. MgO's was about 3 eV too low, and that of an oxide of Al and Ti 1.5 eV too high. So a change in the barrier for electrons between insulators was no better than predicting none. Where our DFT code holds a lanthanide's 4f shell in the core, it uses pslibrary's PAW files with an added f projector. That projector was set by agreement with VASP, so a repeat in VASP isn't wholly independent.", "caveats": ["The learned potential treated Tb as Y. DFT has Tb with its 4f shell in the core, so the edges leave out any 4f levels.", "By our own rule, a cell is partly crystallised if its cations' strongest Bragg peak is over half a perfect crystal's. Glassy ones have 0.15 to 0.4 of it, and some lie between.", "The hybrid's gaps of these glasses can miss those of real films by about 2 eV either way. Silica's is 9.9 eV against a measured 8.9 (Afanas'ev and Stesmans, 2000), and MgO's barriers on GaN are 2.3 eV for holes and 0.1 for electrons, against a measured 1.2 and 2.8 (Supardan and colleagues, 2019)."], "quench_ps": 13.8, "partly_crystallised": false, "strongest_bragg_peak_of_the_cations": 0.198, "barriers_ev": {"electrons": 1.091, "holes": -0.086}, "r2scan_gap_at_one_k_point_ev": 1.046, "largest_force_left_ev_angstrom": 0.199, "structure_from_learned_potential": {"lattice_angstrom": [[9.567, 5.524, 0.0], [-9.567, 5.524, 0.0], [0.0, 0.0, 54.65]], "sites_fractional": [["Ga", 0.0047, 0.5045, 0.5154], ["Ga", 0.1821, 0.8336, 0.5174], ["Ga", 0.0093, 0.9991, 0.5152], ["Ga", 0.157, 0.3307, 0.5141], ["Ga", 0.3531, 0.6731, 0.5125], ["Ga", 0.3363, 0.1774, 0.5163], ["Ga", 0.4983, 0.5015, 0.5061], ["Ga", 0.6456, 0.819, 0.5138], ["Ga", 0.5003, 0.0051, 0.5036], ["Ga", 0.6772, 0.3329, 0.5156], ["Ga", 0.8338, 0.669, 0.5158], ["Ga", 0.8172, 0.1422, 0.5138], ["N", 0.1786, 0.6671, 0.5029], ["N", 0.3334, 0.0084, 0.5024], ["N", 0.1698, 0.1703, 0.5021], ["N", 0.3281, 0.4955, 0.5007], ["N", 0.5017, 0.841, 0.4982], ["N", 0.5076, 0.3363, 0.5026], ["N", 0.6674, 0.667, 0.5009], ["N", 0.8294, 0.9819, 0.5026], ["N", 0.6691, 0.1698, 0.5001], ["N", 0.8363, 0.5033, 0.5028], ["N", 0.0096, 0.8303, 0.5039], ["N", 0.9863, 0.3242, 0.5029], ["Ga", 0.1675, 0.6669, 0.4668], ["Ga", 0.3286, 0.0003, 0.4656], ["Ga", 0.1667, 0.1672, 0.4665], ["Ga", 0.3301, 0.4987, 0.4649], ["Ga", 0.5004, 0.832, 0.4634], ["Ga", 0.5011, 0.331, 0.4659], ["Ga", 0.6698, 0.6689, 0.4651], ["Ga", 0.8336, 0.9975, 0.4666], ["Ga", 0.6706, 0.1705, 0.4645], ["Ga", 0.8342, 0.501, 0.467], ["Ga", 0.0013, 0.8328, 0.4675], ["Ga", 0.9978, 0.3327, 0.4669], ["N", 0.0, 0.5, 0.4542], ["N", 0.1667, 0.8333, 0.4542], ["N", 0.0, 0.0, 0.4542], ["N", 0.1667, 0.3333, 0.4542], ["N", 0.3333, 0.6667, 0.4542], ["N", 0.3333, 0.1667, 0.4542], ["N", 0.5, 0.5, 0.4542], ["N", 0.6667, 0.8333, 0.4542], ["N", 0.5, 0.0, 0.4542], ["N", 0.6667, 0.3333, 0.4542], ["N", 0.8333, 0.6667, 0.4542], ["N", 0.8333, 0.1667, 0.4542], ["Ga", 0.0, 0.5, 0.4184], ["Ga", 0.1667, 0.8333, 0.4184], ["Ga", 0.0, 0.0, 0.4184], ["Ga", 0.1667, 0.3333, 0.4184], ["Ga", 0.3333, 0.6667, 0.4184], ["Ga", 0.3333, 0.1667, 0.4184], ["Ga", 0.5, 0.5, 0.4184], ["Ga", 0.6667, 0.8333, 0.4184], ["Ga", 0.5, 0.0, 0.4184], ["Ga", 0.6667, 0.3333, 0.4184], ["Ga", 0.8333, 0.6667, 0.4184], ["Ga", 0.8333, 0.1667, 0.4184], ["N", 0.1667, 0.6667, 0.4066], ["N", 0.3333, 1.0, 0.4066], ["N", 0.1667, 0.1667, 0.4066], ["N", 0.3333, 0.5, 0.4066], ["N", 0.5, 0.8333, 0.4066], ["N", 0.5, 0.3333, 0.4066], ["N", 0.6667, 0.6667, 0.4066], ["N", 0.8333, 1.0, 0.4066], ["N", 0.6667, 0.1667, 0.4066], ["N", 0.8333, 0.5, 0.4066], ["N", 0.0, 0.8333, 0.4066], ["N", 1.0, 0.3333, 0.4066], ["Ga", 0.1667, 0.6667, 0.3708], ["Ga", 0.3333, 1.0, 0.3708], ["Ga", 0.1667, 0.1667, 0.3708], ["Ga", 0.3333, 0.5, 0.3708], ["Ga", 0.5, 0.8333, 0.3708], ["Ga", 0.5, 0.3333, 0.3708], ["Ga", 0.6667, 0.6667, 0.3708], ["Ga", 0.8333, 1.0, 0.3708], ["Ga", 0.6667, 0.1667, 0.3708], ["Ga", 0.8333, 0.5, 0.3708], ["Ga", 0.0, 0.8333, 0.3708], ["Ga", 1.0, 0.3333, 0.3708], ["N", 0.0, 0.5, 0.3591], ["N", 0.1667, 0.8333, 0.3591], ["N", 0.0, 0.0, 0.3591], ["N", 0.1667, 0.3333, 0.3591], ["N", 0.3333, 0.6667, 0.3591], ["N", 0.3333, 0.1667, 0.3591], ["N", 0.5, 0.5, 0.3591], ["N", 0.6667, 0.8333, 0.3591], ["N", 0.5, 0.0, 0.3591], ["N", 0.6667, 0.3333, 0.3591], ["N", 0.8333, 0.6667, 0.3591], ["N", 0.8333, 0.1667, 0.3591], ["Ga", 0.0, 0.5, 0.3233], ["Ga", 0.1667, 0.8333, 0.3233], ["Ga", 0.0, 0.0, 0.3233], ["Ga", 0.1667, 0.3333, 0.3233], ["Ga", 0.3333, 0.6667, 0.3233], ["Ga", 0.3333, 0.1667, 0.3233], ["Ga", 0.5, 0.5, 0.3233], ["Ga", 0.6667, 0.8333, 0.3233], ["Ga", 0.5, 0.0, 0.3233], ["Ga", 0.6667, 0.3333, 0.3233], ["Ga", 0.8333, 0.6667, 0.3233], ["Ga", 0.8333, 0.1667, 0.3233], ["N", 0.1667, 0.6667, 0.3116], ["N", 0.3333, 1.0, 0.3116], ["N", 0.1667, 0.1667, 0.3116], ["N", 0.3333, 0.5, 0.3116], ["N", 0.5, 0.8333, 0.3116], ["N", 0.5, 0.3333, 0.3116], ["N", 0.6667, 0.6667, 0.3116], ["N", 0.8333, 1.0, 0.3116], ["N", 0.6667, 0.1667, 0.3116], ["N", 0.8333, 0.5, 0.3116], ["N", 0.0, 0.8333, 0.3116], ["N", 1.0, 0.3333, 0.3116], ["H", 0.3333, 1.0, 0.2929], ["H", 0.1667, 0.1667, 0.2929], ["H", 0.3333, 0.5, 0.2929], ["H", 0.5, 0.8333, 0.2929], ["H", 0.6667, 0.6667, 0.2929], ["H", 0.6667, 0.1667, 0.2929], ["H", 0.8333, 0.5, 0.2929], ["H", 0.0, 0.8333, 0.2929], ["H", 1.0, 0.3333, 0.2929], ["Ga", 0.003, 0.4992, 0.0064], ["Ga", 0.1704, 0.8306, 0.998], ["Ga", 0.9945, 0.9925, 0.9974], ["Ga", 0.166, 0.328, 0.9986], ["Ga", 0.349, 0.661, 0.0025], ["Ga", 0.3354, 0.1692, 0.9965], ["Ga", 0.506, 0.5152, 0.0014], ["Ga", 0.6493, 0.8166, 0.0025], ["Ga", 0.502, 0.9981, 0.9995], ["Ga", 0.6734, 0.3358, 0.998], ["Ga", 0.8388, 0.6674, 0.998], ["Ga", 0.8232, 0.1605, 0.0092], ["N", 0.176, 0.6624, 0.0111], ["N", 0.3358, 0.0023, 0.0103], ["N", 0.1638, 0.1607, 0.0101], ["N", 0.3288, 0.4886, 0.0131], ["N", 0.4969, 0.8351, 0.014], ["N", 0.5048, 0.3407, 0.0091], ["N", 0.6764, 0.6681, 0.0135], ["N", 0.8239, 0.9911, 0.0111], ["N", 0.6604, 0.1665, 0.0134], ["N", 0.8371, 0.5008, 0.0119], ["N", 0.0037, 0.832, 0.0108], ["N", 0.9969, 0.3274, 0.0122], ["Ga", 0.1698, 0.6693, 0.048], ["Ga", 0.3333, 0.0009, 0.0464], ["Ga", 0.167, 0.1651, 0.0463], ["Ga", 0.3327, 0.498, 0.0484], ["Ga", 0.5, 0.8348, 0.049], ["Ga", 0.4997, 0.3334, 0.0463], ["Ga", 0.6683, 0.6661, 0.0485], ["Ga", 0.8333, 0.9959, 0.0482], ["Ga", 0.6625, 0.1666, 0.0488], ["Ga", 0.8313, 0.5003, 0.0479], ["Ga", 0.0005, 0.8329, 0.0465], ["Ga", 0.0025, 0.3337, 0.0491], ["N", 0.0, 0.5, 0.0592], ["N", 0.1667, 0.8333, 0.0592], ["N", 0.0, 0.0, 0.0592], ["N", 0.1667, 0.3333, 0.0592], ["N", 0.3333, 0.6667, 0.0592], ["N", 0.3333, 0.1667, 0.0592], ["N", 0.5, 0.5, 0.0592], ["N", 0.6667, 0.8333, 0.0592], ["N", 0.5, 0.0, 0.0592], ["N", 0.6667, 0.3333, 0.0592], ["N", 0.8333, 0.6667, 0.0592], ["N", 0.8333, 0.1667, 0.0592], ["Ga", 0.0, 0.5, 0.095], ["Ga", 0.1667, 0.8333, 0.095], ["Ga", 0.0, 0.0, 0.095], ["Ga", 0.1667, 0.3333, 0.095], ["Ga", 0.3333, 0.6667, 0.095], ["Ga", 0.3333, 0.1667, 0.095], ["Ga", 0.5, 0.5, 0.095], ["Ga", 0.6667, 0.8333, 0.095], ["Ga", 0.5, 0.0, 0.095], ["Ga", 0.6667, 0.3333, 0.095], ["Ga", 0.8333, 0.6667, 0.095], ["Ga", 0.8333, 0.1667, 0.095], ["N", 0.1667, 0.6667, 0.1068], ["N", 0.3333, 1.0, 0.1068], ["N", 0.1667, 0.1667, 0.1068], ["N", 0.3333, 0.5, 0.1068], ["N", 0.5, 0.8333, 0.1068], ["N", 0.5, 0.3333, 0.1068], ["N", 0.6667, 0.6667, 0.1068], ["N", 0.8333, 1.0, 0.1068], ["N", 0.6667, 0.1667, 0.1068], ["N", 0.8333, 0.5, 0.1068], ["N", 0.0, 0.8333, 0.1068], ["N", 1.0, 0.3333, 0.1068], ["Ga", 0.1667, 0.6667, 0.1426], ["Ga", 0.3333, 1.0, 0.1426], ["Ga", 0.1667, 0.1667, 0.1426], ["Ga", 0.3333, 0.5, 0.1426], ["Ga", 0.5, 0.8333, 0.1426], ["Ga", 0.5, 0.3333, 0.1426], ["Ga", 0.6667, 0.6667, 0.1426], ["Ga", 0.8333, 1.0, 0.1426], ["Ga", 0.6667, 0.1667, 0.1426], ["Ga", 0.8333, 0.5, 0.1426], ["Ga", 0.0, 0.8333, 0.1426], ["Ga", 1.0, 0.3333, 0.1426], ["N", 0.0, 0.5, 0.1543], ["N", 0.1667, 0.8333, 0.1543], ["N", 0.0, 0.0, 0.1543], ["N", 0.1667, 0.3333, 0.1543], ["N", 0.3333, 0.6667, 0.1543], ["N", 0.3333, 0.1667, 0.1543], ["N", 0.5, 0.5, 0.1543], ["N", 0.6667, 0.8333, 0.1543], ["N", 0.5, 0.0, 0.1543], ["N", 0.6667, 0.3333, 0.1543], ["N", 0.8333, 0.6667, 0.1543], ["N", 0.8333, 0.1667, 0.1543], ["Ga", 0.0, 0.5, 0.1901], ["Ga", 0.1667, 0.8333, 0.1901], ["Ga", 0.0, 0.0, 0.1901], ["Ga", 0.1667, 0.3333, 0.1901], ["Ga", 0.3333, 0.6667, 0.1901], ["Ga", 0.3333, 0.1667, 0.1901], ["Ga", 0.5, 0.5, 0.1901], ["Ga", 0.6667, 0.8333, 0.1901], ["Ga", 0.5, 0.0, 0.1901], ["Ga", 0.6667, 0.3333, 0.1901], ["Ga", 0.8333, 0.6667, 0.1901], ["Ga", 0.8333, 0.1667, 0.1901], ["N", 0.1667, 0.6667, 0.2018], ["N", 0.3333, 1.0, 0.2018], ["N", 0.1667, 0.1667, 0.2018], ["N", 0.3333, 0.5, 0.2018], ["N", 0.5, 0.8333, 0.2018], ["N", 0.5, 0.3333, 0.2018], ["N", 0.6667, 0.6667, 0.2018], ["N", 0.8333, 1.0, 0.2018], ["N", 0.6667, 0.1667, 0.2018], ["N", 0.8333, 0.5, 0.2018], ["N", 0.0, 0.8333, 0.2018], ["N", 1.0, 0.3333, 0.2018], ["H", 0.3333, 1.0, 0.2205], ["H", 0.1667, 0.1667, 0.2205], ["H", 0.3333, 0.5, 0.2205], ["H", 0.5, 0.8333, 0.2205], ["H", 0.6667, 0.6667, 0.2205], ["H", 0.6667, 0.1667, 0.2205], ["H", 0.8333, 0.5, 0.2205], ["H", 0.0, 0.8333, 0.2205], ["H", 1.0, 0.3333, 0.2205], ["O", 0.1018, 0.6919, 0.7526], ["O", 0.5291, 0.0234, 0.6032], ["O", 0.782, 0.3332, 0.7029], ["Sr", 0.813, 0.7742, 0.8799], ["Tb", 0.7487, 0.5668, 0.8215], ["Sr", 0.4793, 0.0551, 0.5615], ["O", 0.2029, 0.7714, 0.8414], ["O", 0.6759, 0.3038, 0.5489], ["O", 0.7051, 0.3098, 0.9667], ["O", 0.9795, 0.5525, 0.8963], ["Sr", 0.0804, 0.3649, 0.6213], ["O", 0.1641, 0.3796, 0.7415], ["O", 0.6033, 0.526, 0.9209], ["Sr", 0.3484, 0.7768, 0.9438], ["O", 0.6572, 0.252, 0.9158], ["Sr", 0.013, 0.5972, 0.6495], ["O", 0.8041, 0.5941, 0.668], ["O", 0.1486, 0.3528, 0.5469], ["O", 0.0363, 0.0224, 0.5481], ["O", 0.9771, 0.2881, 0.8602], ["O", 0.8056, 0.1196, 0.747], ["O", 0.2039, 0.5508, 0.7947], ["O", 0.7999, 0.6756, 0.5485], ["Sr", 0.7597, 0.6504, 0.6257], ["O", 0.8064, 0.6444, 0.9659], ["O", 0.1519, 0.3464, 0.9663], ["O", 0.4917, 0.7058, 0.538], ["Sr", 0.4368, 0.2465, 0.7864], ["Sr", 0.4287, 0.9905, 0.8307], ["Sr", 0.0795, 0.6911, 0.7984], ["Sr", 0.6526, 0.984, 0.7814], ["Sr", 0.8224, 0.9167, 0.567], ["O", 0.0166, 0.5269, 0.5484], ["Sr", 0.3318, 0.0121, 0.6258], ["O", 0.9169, 0.8338, 0.5998], ["Sr", 0.942, 0.5899, 0.7155], ["O", 0.2434, 0.8444, 0.5493], ["O", 0.3103, 0.5829, 0.9198], ["Sr", 0.1808, 0.4384, 0.6949], ["Sr", 0.0948, 0.4189, 0.8989], ["Tb", 0.5135, 0.1387, 0.9449], ["Sr", 0.4111, 0.4064, 0.6244], ["O", 0.9121, 0.1357, 0.8028], ["Tb", 0.8034, 0.0879, 0.8378], ["Sr", 0.2669, 0.1898, 0.6729], ["Sr", 0.1349, 0.5138, 0.837], ["Sr", 0.9223, 0.1761, 0.9534], ["Sr", 0.3891, 0.3618, 0.8432], ["Sr", 0.4092, 0.3806, 0.7329], ["O", 0.3662, 0.2128, 0.5494], ["Sr", 0.6979, 0.0701, 0.8969], ["O", 0.5676, 0.658, 0.6403], ["O", 0.2167, 0.3557, 0.6547], ["O", 0.2439, 0.1414, 0.6067], ["Sr", 0.5889, 0.453, 0.5627], ["Tb", 0.0245, 0.019, 0.6211], ["O", 0.1277, 0.6251, 0.6877], ["Sr", 0.2989, 0.6295, 0.7514], ["O", 0.0312, 0.8976, 0.9002], ["O", 0.3117, 0.3159, 0.8938], ["O", 0.3529, 0.5494, 0.8496], ["Sr", 0.4686, 0.6191, 0.8884], ["O", 0.4081, 0.6268, 0.7099], ["O", 0.36, 0.9659, 0.921], ["Sr", 0.6739, 0.2639, 0.6163], ["O", 0.8875, 0.7514, 0.8003], ["O", 0.5577, 0.7399, 0.7665], ["O", 0.6131, 0.4017, 0.754], ["Sr", 0.0315, 0.0006, 0.8149], ["Sr", 0.7231, 0.6542, 0.7616], ["Sr", 0.3481, 0.4015, 0.9377], ["O", 0.5, 0.2114, 0.6487], ["O", 0.5384, 0.9844, 0.9672], ["Sr", 0.0006, 0.3398, 0.7761], ["O", 0.955, 0.9843, 0.965], ["Sr", 0.9044, 0.293, 0.5636], ["O", 0.2835, 0.1388, 0.8243], ["Tb", 0.1887, 0.2145, 0.5717], ["O", 0.8463, 0.3384, 0.6483], ["Sr", 0.8066, 0.4917, 0.9338], ["O", 0.8897, 0.4849, 0.8207], ["O", 0.5027, 0.6677, 0.9783], ["O", 0.0821, 0.5797, 0.6055], ["O", 0.9007, 0.9714, 0.8524], ["O", 0.4599, 0.9429, 0.7287], ["O", 0.3498, 0.1784, 0.9628], ["Sr", 0.8462, 0.1586, 0.6774], ["Sr", 0.2472, 0.5868, 0.5692], ["Sr", 0.647, 0.8755, 0.7255], ["O", 0.6306, 0.4441, 0.6036], ["Sr", 0.8231, 0.3897, 0.8632], ["O", 0.6032, 0.9115, 0.8231], ["Sr", 0.2881, 0.9443, 0.7529], ["O", 0.6659, 0.8355, 0.9039], ["O", 0.7961, 0.7614, 0.7195], ["Sr", 0.5857, 0.6253, 0.6838], ["Sr", 0.9296, 0.8909, 0.6806], ["O", 0.279, 0.4218, 0.5924], ["O", 0.4649, 0.0428, 0.7859], ["Sr", 0.0138, 0.7151, 0.5722], ["O", 0.5413, 0.4818, 0.8079], ["Sr", 0.1386, 0.9606, 0.9402], ["Sr", 0.068, 0.1236, 0.8834], ["Sr", 0.3772, 0.8145, 0.6925], ["Sr", 0.6262, 0.893, 0.6366], ["O", 0.6256, 0.9203, 0.6807], ["Sr", 0.4615, 0.6635, 0.8099], ["O", 0.6513, 0.1449, 0.8577], ["O", 0.0467, 0.1322, 0.6963], ["Sr", 0.6409, 0.2014, 0.736], ["O", 0.1242, 0.9476, 0.6523], ["O", 0.7495, 0.0736, 0.5449], ["O", 0.9796, 0.1536, 0.5935], ["O", 0.9436, 0.1855, 0.9135], ["O", 0.1744, 0.8041, 0.9658], ["O", 0.4914, 0.3735, 0.6925], ["Sr", 0.1591, 0.7905, 0.8846], ["Tb", 0.6687, 0.3632, 0.674], ["Sr", 0.5365, 0.3368, 0.8918], ["Sr", 0.0396, 0.1277, 0.7385], ["Sr", 0.6989, 0.7485, 0.9427], ["O", 0.2675, 0.15, 0.7515], ["O", 0.6734, 0.5197, 0.8602], ["O", 0.8658, 0.9972, 0.647]]}, "structure_after_r2scan": {"lattice_angstrom": [[9.567, 5.524, 0.0], [-9.567, 5.524, 0.0], [0.0, 0.0, 54.65]], "sites_fractional": [["Ga", 0.0005, 0.501, 0.5151], ["Ga", 0.1773, 0.8334, 0.5177], ["Ga", 0.0078, 0.0004, 0.5148], ["Ga", 0.1564, 0.3317, 0.5138], ["Ga", 0.3477, 0.6647, 0.512], ["Ga", 0.3354, 0.1847, 0.5156], ["Ga", 0.497, 0.5153, 0.5097], ["Ga", 0.6542, 0.8203, 0.512], ["Ga", 0.5014, 0.0065, 0.507], ["Ga", 0.6703, 0.3353, 0.5163], ["Ga", 0.8325, 0.669, 0.5151], ["Ga", 0.8226, 0.1473, 0.5137], ["N", 0.1764, 0.6671, 0.5033], ["N", 0.3341, 0.01, 0.5034], ["N", 0.1673, 0.1706, 0.5016], ["N", 0.3234, 0.4925, 0.4994], ["N", 0.5006, 0.84, 0.5002], ["N", 0.5061, 0.3451, 0.5029], ["N", 0.6705, 0.6682, 0.4995], ["N", 0.8311, 0.986, 0.5018], ["N", 0.668, 0.1712, 0.5011], ["N", 0.8338, 0.5023, 0.5027], ["N", 0.0085, 0.8314, 0.5035], ["N", 0.9866, 0.3253, 0.5022], ["Ga", 0.1672, 0.6668, 0.4671], ["Ga", 0.3302, 0.001, 0.4664], ["Ga", 0.1667, 0.1675, 0.4664], ["Ga", 0.3308, 0.4979, 0.4647], ["Ga", 0.5002, 0.8331, 0.4644], ["Ga", 0.5015, 0.3344, 0.4668], ["Ga", 0.6689, 0.6672, 0.4648], ["Ga", 0.8341, 0.9983, 0.4663], ["Ga", 0.6695, 0.17, 0.4654], ["Ga", 0.8332, 0.5004, 0.4671], ["Ga", 0.001, 0.8328, 0.4675], ["Ga", 0.9981, 0.3328, 0.4667], ["N", 0.0, 0.5, 0.4542], ["N", 0.1667, 0.8333, 0.4542], ["N", 0.0, 0.0, 0.4542], ["N", 0.1667, 0.3333, 0.4542], ["N", 0.3333, 0.6667, 0.4542], ["N", 0.3333, 0.1667, 0.4542], ["N", 0.5, 0.5, 0.4542], ["N", 0.6667, 0.8333, 0.4542], ["N", 0.5, 0.0, 0.4542], ["N", 0.6667, 0.3333, 0.4542], ["N", 0.8333, 0.6667, 0.4542], ["N", 0.8333, 0.1667, 0.4542], ["Ga", 0.0, 0.5, 0.4184], ["Ga", 0.1667, 0.8333, 0.4184], ["Ga", 0.0, 0.0, 0.4184], ["Ga", 0.1667, 0.3333, 0.4184], ["Ga", 0.3333, 0.6667, 0.4184], ["Ga", 0.3333, 0.1667, 0.4184], ["Ga", 0.5, 0.5, 0.4184], ["Ga", 0.6667, 0.8333, 0.4184], ["Ga", 0.5, 0.0, 0.4184], ["Ga", 0.6667, 0.3333, 0.4184], ["Ga", 0.8333, 0.6667, 0.4184], ["Ga", 0.8333, 0.1667, 0.4184], ["N", 0.1667, 0.6667, 0.4066], ["N", 0.3333, 1.0, 0.4066], ["N", 0.1667, 0.1667, 0.4066], ["N", 0.3333, 0.5, 0.4066], ["N", 0.5, 0.8333, 0.4066], ["N", 0.5, 0.3333, 0.4066], ["N", 0.6667, 0.6667, 0.4066], ["N", 0.8333, 1.0, 0.4066], ["N", 0.6667, 0.1667, 0.4066], ["N", 0.8333, 0.5, 0.4066], ["N", 0.0, 0.8333, 0.4066], ["N", 1.0, 0.3333, 0.4066], ["Ga", 0.1667, 0.6667, 0.3708], ["Ga", 0.3333, 1.0, 0.3708], ["Ga", 0.1667, 0.1667, 0.3708], ["Ga", 0.3333, 0.5, 0.3708], ["Ga", 0.5, 0.8333, 0.3708], ["Ga", 0.5, 0.3333, 0.3708], ["Ga", 0.6667, 0.6667, 0.3708], ["Ga", 0.8333, 1.0, 0.3708], ["Ga", 0.6667, 0.1667, 0.3708], ["Ga", 0.8333, 0.5, 0.3708], ["Ga", 0.0, 0.8333, 0.3708], ["Ga", 1.0, 0.3333, 0.3708], ["N", 0.0, 0.5, 0.3591], ["N", 0.1667, 0.8333, 0.3591], ["N", 0.0, 0.0, 0.3591], ["N", 0.1667, 0.3333, 0.3591], ["N", 0.3333, 0.6667, 0.3591], ["N", 0.3333, 0.1667, 0.3591], ["N", 0.5, 0.5, 0.3591], ["N", 0.6667, 0.8333, 0.3591], ["N", 0.5, 0.0, 0.3591], ["N", 0.6667, 0.3333, 0.3591], ["N", 0.8333, 0.6667, 0.3591], ["N", 0.8333, 0.1667, 0.3591], ["Ga", 0.0, 0.5, 0.3233], ["Ga", 0.1667, 0.8333, 0.3233], ["Ga", 0.0, 0.0, 0.3233], ["Ga", 0.1667, 0.3333, 0.3233], ["Ga", 0.3333, 0.6667, 0.3233], ["Ga", 0.3333, 0.1667, 0.3233], ["Ga", 0.5, 0.5, 0.3233], ["Ga", 0.6667, 0.8333, 0.3233], ["Ga", 0.5, 0.0, 0.3233], ["Ga", 0.6667, 0.3333, 0.3233], ["Ga", 0.8333, 0.6667, 0.3233], ["Ga", 0.8333, 0.1667, 0.3233], ["N", 0.1667, 0.6667, 0.3116], ["N", 0.3333, 1.0, 0.3116], ["N", 0.1667, 0.1667, 0.3116], ["N", 0.3333, 0.5, 0.3116], ["N", 0.5, 0.8333, 0.3116], ["N", 0.5, 0.3333, 0.3116], ["N", 0.6667, 0.6667, 0.3116], ["N", 0.8333, 1.0, 0.3116], ["N", 0.6667, 0.1667, 0.3116], ["N", 0.8333, 0.5, 0.3116], ["N", 0.0, 0.8333, 0.3116], ["N", 1.0, 0.3333, 0.3116], ["H", 0.3333, 1.0, 0.2929], ["H", 0.1667, 0.1667, 0.2929], ["H", 0.3333, 0.5, 0.2929], ["H", 0.5, 0.8333, 0.2929], ["H", 0.6667, 0.6667, 0.2929], ["H", 0.6667, 0.1667, 0.2929], ["H", 0.8333, 0.5, 0.2929], ["H", 0.0, 0.8333, 0.2929], ["H", 1.0, 0.3333, 0.2929], ["Ga", 0.003, 0.5006, 0.0053], ["Ga", 0.1695, 0.8317, 0.9976], ["Ga", 0.9941, 0.9957, 0.9971], ["Ga", 0.1657, 0.3298, 0.9982], ["Ga", 0.3491, 0.6623, 0.0018], ["Ga", 0.3337, 0.1703, 0.9965], ["Ga", 0.5051, 0.5154, 0.0012], ["Ga", 0.6488, 0.8179, 0.002], ["Ga", 0.501, 0.999, 0.9991], ["Ga", 0.674, 0.337, 0.9977], ["Ga", 0.838, 0.6697, 0.9973], ["Ga", 0.8234, 0.1619, 0.0079], ["N", 0.1759, 0.6639, 0.0109], ["N", 0.335, 0.0034, 0.0102], ["N", 0.1636, 0.163, 0.0103], ["N", 0.3292, 0.4904, 0.013], ["N", 0.4968, 0.8363, 0.0138], ["N", 0.5046, 0.3411, 0.0091], ["N", 0.6751, 0.6689, 0.0132], ["N", 0.8232, 0.9921, 0.0112], ["N", 0.6605, 0.1672, 0.0131], ["N", 0.8374, 0.5031, 0.0116], ["N", 0.0032, 0.8343, 0.0106], ["N", 0.9967, 0.3289, 0.0122], ["Ga", 0.1697, 0.6691, 0.0476], ["Ga", 0.3332, 0.001, 0.0461], ["Ga", 0.1669, 0.1655, 0.0461], ["Ga", 0.3326, 0.4982, 0.0482], ["Ga", 0.4998, 0.8348, 0.0486], ["Ga", 0.4998, 0.3337, 0.0461], ["Ga", 0.6684, 0.6664, 0.0482], ["Ga", 0.833, 0.9963, 0.0479], ["Ga", 0.6627, 0.1666, 0.0484], ["Ga", 0.8317, 0.5008, 0.0474], ["Ga", 0.0004, 0.8333, 0.0462], ["Ga", 0.0021, 0.3338, 0.0487], ["N", 0.0, 0.5, 0.0592], ["N", 0.1667, 0.8333, 0.0592], ["N", 0.0, 0.0, 0.0592], ["N", 0.1667, 0.3333, 0.0592], ["N", 0.3333, 0.6667, 0.0592], ["N", 0.3333, 0.1667, 0.0592], ["N", 0.5, 0.5, 0.0592], ["N", 0.6667, 0.8333, 0.0592], ["N", 0.5, 0.0, 0.0592], ["N", 0.6667, 0.3333, 0.0592], ["N", 0.8333, 0.6667, 0.0592], ["N", 0.8333, 0.1667, 0.0592], ["Ga", 0.0, 0.5, 0.095], ["Ga", 0.1667, 0.8333, 0.095], ["Ga", 0.0, 0.0, 0.095], ["Ga", 0.1667, 0.3333, 0.095], ["Ga", 0.3333, 0.6667, 0.095], ["Ga", 0.3333, 0.1667, 0.095], ["Ga", 0.5, 0.5, 0.095], ["Ga", 0.6667, 0.8333, 0.095], ["Ga", 0.5, 0.0, 0.095], ["Ga", 0.6667, 0.3333, 0.095], ["Ga", 0.8333, 0.6667, 0.095], ["Ga", 0.8333, 0.1667, 0.095], ["N", 0.1667, 0.6667, 0.1068], ["N", 0.3333, 1.0, 0.1068], ["N", 0.1667, 0.1667, 0.1068], ["N", 0.3333, 0.5, 0.1068], ["N", 0.5, 0.8333, 0.1068], ["N", 0.5, 0.3333, 0.1068], ["N", 0.6667, 0.6667, 0.1068], ["N", 0.8333, 1.0, 0.1068], ["N", 0.6667, 0.1667, 0.1068], ["N", 0.8333, 0.5, 0.1068], ["N", 0.0, 0.8333, 0.1068], ["N", 1.0, 0.3333, 0.1068], ["Ga", 0.1667, 0.6667, 0.1426], ["Ga", 0.3333, 1.0, 0.1426], ["Ga", 0.1667, 0.1667, 0.1426], ["Ga", 0.3333, 0.5, 0.1426], ["Ga", 0.5, 0.8333, 0.1426], ["Ga", 0.5, 0.3333, 0.1426], ["Ga", 0.6667, 0.6667, 0.1426], ["Ga", 0.8333, 1.0, 0.1426], ["Ga", 0.6667, 0.1667, 0.1426], ["Ga", 0.8333, 0.5, 0.1426], ["Ga", 0.0, 0.8333, 0.1426], ["Ga", 1.0, 0.3333, 0.1426], ["N", 0.0, 0.5, 0.1543], ["N", 0.1667, 0.8333, 0.1543], ["N", 0.0, 0.0, 0.1543], ["N", 0.1667, 0.3333, 0.1543], ["N", 0.3333, 0.6667, 0.1543], ["N", 0.3333, 0.1667, 0.1543], ["N", 0.5, 0.5, 0.1543], ["N", 0.6667, 0.8333, 0.1543], ["N", 0.5, 0.0, 0.1543], ["N", 0.6667, 0.3333, 0.1543], ["N", 0.8333, 0.6667, 0.1543], ["N", 0.8333, 0.1667, 0.1543], ["Ga", 0.0, 0.5, 0.1901], ["Ga", 0.1667, 0.8333, 0.1901], ["Ga", 0.0, 0.0, 0.1901], ["Ga", 0.1667, 0.3333, 0.1901], ["Ga", 0.3333, 0.6667, 0.1901], ["Ga", 0.3333, 0.1667, 0.1901], ["Ga", 0.5, 0.5, 0.1901], ["Ga", 0.6667, 0.8333, 0.1901], ["Ga", 0.5, 0.0, 0.1901], ["Ga", 0.6667, 0.3333, 0.1901], ["Ga", 0.8333, 0.6667, 0.1901], ["Ga", 0.8333, 0.1667, 0.1901], ["N", 0.1667, 0.6667, 0.2018], ["N", 0.3333, 1.0, 0.2018], ["N", 0.1667, 0.1667, 0.2018], ["N", 0.3333, 0.5, 0.2018], ["N", 0.5, 0.8333, 0.2018], ["N", 0.5, 0.3333, 0.2018], ["N", 0.6667, 0.6667, 0.2018], ["N", 0.8333, 1.0, 0.2018], ["N", 0.6667, 0.1667, 0.2018], ["N", 0.8333, 0.5, 0.2018], ["N", 0.0, 0.8333, 0.2018], ["N", 1.0, 0.3333, 0.2018], ["H", 0.3333, 1.0, 0.2205], ["H", 0.1667, 0.1667, 0.2205], ["H", 0.3333, 0.5, 0.2205], ["H", 0.5, 0.8333, 0.2205], ["H", 0.6667, 0.6667, 0.2205], ["H", 0.6667, 0.1667, 0.2205], ["H", 0.8333, 0.5, 0.2205], ["H", 0.0, 0.8333, 0.2205], ["H", 1.0, 0.3333, 0.2205], ["O", 0.0802, 0.7317, 0.7525], ["O", 0.5228, 0.0598, 0.6083], ["O", 0.7521, 0.3739, 0.7067], ["Sr", 0.8109, 0.8028, 0.8787], ["Tb", 0.7131, 0.5781, 0.8205], ["Sr", 0.3962, 0.0628, 0.5704], ["O", 0.1784, 0.8092, 0.8399], ["O", 0.6621, 0.3121, 0.5497], ["O", 0.7086, 0.313, 0.9665], ["O", 0.9824, 0.5798, 0.8956], ["Sr", 0.0461, 0.3497, 0.6232], ["O", 0.1363, 0.4183, 0.7421], ["O", 0.5909, 0.5233, 0.9207], ["Sr", 0.3464, 0.7835, 0.9422], ["O", 0.65, 0.2585, 0.9153], ["Sr", 0.9791, 0.5985, 0.6486], ["O", 0.7841, 0.6235, 0.6688], ["O", 0.1502, 0.3628, 0.546], ["O", 0.0313, 0.0261, 0.5473], ["O", 0.9642, 0.3216, 0.8584], ["O", 0.7737, 0.153, 0.7458], ["O", 0.1847, 0.5894, 0.7954], ["O", 0.794, 0.6797, 0.5473], ["Sr", 0.7353, 0.6947, 0.6285], ["O", 0.8069, 0.6527, 0.9652], ["O", 0.1497, 0.3526, 0.9662], ["O", 0.4923, 0.6629, 0.535], ["Sr", 0.3956, 0.2807, 0.7873], ["Sr", 0.4033, 0.0303, 0.8298], ["Sr", 0.0502, 0.7239, 0.7978], ["Sr", 0.6283, 0.0229, 0.7816], ["Sr", 0.8229, 0.9209, 0.5678], ["O", 0.9989, 0.5162, 0.548], ["Sr", 0.3356, 0.0451, 0.6333], ["O", 0.918, 0.8261, 0.6001], ["Sr", 0.9244, 0.6275, 0.7154], ["O", 0.2233, 0.8388, 0.5502], ["O", 0.3121, 0.5877, 0.92], ["Sr", 0.1632, 0.4748, 0.6952], ["Sr", 0.1008, 0.4466, 0.8959], ["Tb", 0.5078, 0.1436, 0.9445], ["Sr", 0.4004, 0.447, 0.6278], ["O", 0.8854, 0.162, 0.8018], ["Tb", 0.7833, 0.1264, 0.8373], ["Sr", 0.2454, 0.2275, 0.6773], ["Sr", 0.1179, 0.5602, 0.8371], ["Sr", 0.92, 0.1856, 0.9518], ["Sr", 0.3374, 0.3837, 0.844], ["Sr", 0.3838, 0.4283, 0.7352], ["O", 0.3542, 0.2302, 0.5483], ["Sr", 0.7058, 0.0938, 0.8947], ["O", 0.5283, 0.6885, 0.6415], ["O", 0.1998, 0.3831, 0.6558], ["O", 0.2373, 0.0992, 0.5995], ["Sr", 0.5781, 0.4707, 0.5629], ["Tb", 0.0215, 0.0132, 0.6204], ["O", 0.1026, 0.6526, 0.6867], ["Sr", 0.2734, 0.6674, 0.7523], ["O", 0.0315, 0.9236, 0.899], ["O", 0.3083, 0.332, 0.8903], ["O", 0.3249, 0.5861, 0.8534], ["Sr", 0.4715, 0.6279, 0.8883], ["O", 0.3853, 0.6687, 0.7113], ["O", 0.3484, 0.9736, 0.9208], ["Sr", 0.6575, 0.3059, 0.6188], ["O", 0.8506, 0.7718, 0.8013], ["O", 0.5316, 0.778, 0.7677], ["O", 0.5799, 0.4434, 0.7577], ["Sr", 0.996, 0.0206, 0.8149], ["Sr", 0.7016, 0.697, 0.7614], ["Sr", 0.3377, 0.3998, 0.9354], ["O", 0.4783, 0.2708, 0.6498], ["O", 0.5333, 0.9874, 0.9666], ["Sr", 0.9781, 0.3781, 0.7781], ["O", 0.9561, 0.9953, 0.9649], ["Sr", 0.8664, 0.2922, 0.5663], ["O", 0.2442, 0.1617, 0.8253], ["Tb", 0.1738, 0.2173, 0.5718], ["O", 0.8166, 0.3509, 0.652], ["Sr", 0.7983, 0.4959, 0.9325], ["O", 0.8679, 0.5071, 0.8185], ["O", 0.5017, 0.6706, 0.978], ["O", 0.0276, 0.5414, 0.6042], ["O", 0.8713, 0.003, 0.8532], ["O", 0.4332, 0.9888, 0.7277], ["O", 0.3444, 0.1808, 0.9629], ["Sr", 0.8062, 0.2021, 0.6866], ["Sr", 0.216, 0.5707, 0.5709], ["Sr", 0.6154, 0.9123, 0.7264], ["O", 0.6153, 0.4844, 0.6044], ["Sr", 0.8203, 0.43, 0.8625], ["O", 0.5781, 0.953, 0.8234], ["Sr", 0.2612, 0.9835, 0.7525], ["O", 0.6615, 0.8522, 0.905], ["O", 0.7666, 0.7993, 0.7195], ["Sr", 0.5658, 0.6726, 0.6852], ["Sr", 0.9152, 0.9257, 0.682], ["O", 0.247, 0.4109, 0.5952], ["O", 0.4429, 0.0887, 0.785], ["Sr", 0.9909, 0.7009, 0.5732], ["O", 0.4985, 0.5059, 0.811], ["Sr", 0.1281, 0.9593, 0.94], ["Sr", 0.0645, 0.141, 0.8816], ["Sr", 0.35, 0.8485, 0.6924], ["Sr", 0.6144, 0.9324, 0.6375], ["O", 0.6025, 0.9595, 0.6813], ["Sr", 0.4426, 0.702, 0.8116], ["O", 0.6331, 0.1904, 0.8589], ["O", 0.0123, 0.1697, 0.6968], ["Sr", 0.6071, 0.2439, 0.7399], ["O", 0.128, 0.9984, 0.656], ["O", 0.765, 0.0796, 0.5446], ["O", 0.9701, 0.143, 0.5946], ["O", 0.9525, 0.2128, 0.912], ["O", 0.17, 0.8026, 0.9656], ["O", 0.4686, 0.4207, 0.6954], ["Sr", 0.1619, 0.8199, 0.8842], ["Tb", 0.6386, 0.4038, 0.6774], ["Sr", 0.5281, 0.3348, 0.8882], ["Sr", 0.0098, 0.1662, 0.7393], ["Sr", 0.6831, 0.7439, 0.942], ["O", 0.2392, 0.1886, 0.7509], ["O", 0.6668, 0.5526, 0.8605], ["O", 0.8333, 0.946, 0.6429]]}, "definitions": "The barrier for holes is the channel's valence edge less the insulator's, and that for electrons is the insulator's conduction edge less the channel's. By our own rule, the glass's valence edge passes over one filled level for every 20 anions, which in oxides usually puts it 0.2 to 0.7 eV under the highest, and with nitrogen can put it further. Its conduction edge passes over up to as many empty levels that are spread over fewer than ten atoms.", "run_times": ["r²SCAN and HSE06 on the channel's crystal in our DFT code (4 atoms): 11 s on 16 vCPUs (Intel Xeon).", "melt, quench and vibrations of the glass with PET-MAD, 6 runs (92 atoms): 839 to 1,090 s each on 4 vCPUs (AMD EPYC, Intel Xeon).", "r²SCAN relaxation of the glass in our DFT code, 6 runs (92 atoms): 147 to 1,183 s each on 16 vCPUs (AMD EPYC, Intel Xeon).", "levels of the glass in our DFT code, once with HSE06 and twice with dielectric-dependent PBE0, 6 runs (92 atoms): 291 to 490 s each on 16 vCPUs (AMD EPYC, Intel Xeon).", "melt and quench of the insulator on the channel with PET-MAD, 10 runs (292 atoms): 576 to 1,419 s each on 16 vCPUs (AMD EPYC, Intel Xeon).", "r²SCAN relaxation of the stack in our DFT code, 10 runs (382 atoms): 804 to 1,933 s each on 16 vCPUs (AMD EPYC, Intel Xeon)."]}